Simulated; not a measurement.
{"formula": "SnSiS3", "space_group": "P2_1/c", "property": "surface energy and band edges", "of": {"face": "(0 1 0)", "termination": "Sn, with S at 0.92 Å and S at 2.51 Å beneath it as cut"}, "method": {"name": "r²SCAN+rVV10 on a slab, with HSE06 for the band edges that are marked so", "program": "dft", "known_error": "In our tests on ten faces, ionisation energies were on average 0.4 eV off in HSE06 and 0.8 in r²SCAN, and up to 1.1 and 1.7 too low (MgO), and seven faces' affinities 0.3 and 0.4 eV off on average, and up to 0.9 and 1.2; the surface energy is untested."}, "notes": ["Layers, chains or molecules can stay where the learned potential left them, with forces under the limit, so the outer atoms' moves are unsure.", "The cut isn't flat, but goes round some atoms.", "The slab is bare and stoichiometric. A learned potential (PET-OMat) chose its cut and starting positions, from which r²SCAN+rVV10 relaxed it, with its middle held. A reconstruction may have been missed.", "The values leave out spin–orbit coupling.", "The remaining notes are on the crystal's structure and ground state.", "The gap in r²SCAN+rVV10 is typically 20 to 30% too narrow, by our tests."], "caution": "Some of these results are doubtful; see the notes after them.", "values": {"surface_energy_J_per_m2": 0.4, "ionisation_energy_eV": 5.07, "electron_affinity_eV": 3.04, "ionisation_energy_hse06_eV": 5.27, "electron_affinity_hse06_eV": 2.79, "gap_at_face_eV": 2.03, "tensile_surface_stress_averaged_over_directions_N_per_m": 0.2, "outer_atoms_move_out_from_slab_middle_A": {"Sn": -0.62}}, "structure": {"cell": {"a": 7.249, "b": 10.421, "c": 6.641, "beta": 105.9}, "sites": [["Sn", "4e", 0.134, 0.0671, 0.2861], ["Si", "4e", 0.3073, 0.7156, 0.4839], ["S", "4e", 0.0551, 0.6739, 0.9043], ["S", "4e", 0.2233, 0.5215, 0.4229], ["S", "4e", 0.4967, 0.7295, 0.7979]], "relaxed_in": "r²SCAN+rVV10", "starting_structure": "a calculated one from the Alexandria database", "slab": {"atoms": 60, "thickness_A": 31.3, "surface_cell": {"a": 6.64, "b": 7.25, "gamma": 105.9}}}, "ground_state": {"method": "r²SCAN+rVV10", "program": "dft", "energy_above_hull_meV_per_atom": 0, "magnetic_order": "none"}, "notes_on_the_results": {"notes": ["Relaxing moves Sn atoms by up to 1.4 Å, so the values are of a face that has rearranged, and may no longer end as it was cut.", "The cut breaks 8.6 Sn–S (2.62 to 2.98 Å) bonds per nm², besides 4.3 Sn–S (3.13 Å) contacts, for the two new faces together.", "Another cut of this face gives 0.28 J/m²."]}, "run_times": {"this_property": ["The learned potential PET-OMat, first guess at the structure, which DFT may not use (20 atoms): 9 s on 4 vCPUs (AMD EPYC).", "The learned potential PET-OMat, screening and relaxations of candidate slabs, 3 runs (at most 128 atoms): from 82 s (1 face) to 8.2 min (16 faces) on 16 vCPUs (AMD EPYC), summing to 11 min.", "r²SCAN+rVV10 relaxation in a fixed cell, 10 runs (cell with vacuum): from 24 s (40 atoms, 6 k-points, 6 steps) to 66 s (60 atoms, 6 k-points, 8 steps) on 16 vCPUs (AMD EPYC), summing to 7.0 min.", "r²SCAN+rVV10 single point, 17 runs: from 6 s (20 atoms, 36 k-points) to 36 s (60 atoms, 8 k-points, cell with vacuum) on 16 vCPUs (AMD EPYC), summing to 4.9 min.", "r²SCAN+rVV10 single point (20 atoms, 32 k-points): 17 s on 4 vCPUs (AMD EPYC).", "r²SCAN+rVV10 single point with band energies, 5 runs (60 atoms, cell with vacuum): from 46 s (12 k-points, bands at 20 k-points) to 74 s (8 k-points, bands at 17 k-points) on 16 vCPUs (AMD EPYC), summing to 4.7 min.", "r²SCAN+rVV10 single point with band energies, 2 runs (20 atoms, bands at 1 k-point): 13 s (20 k-points) and 14 s (24 k-points) on 4 vCPUs (AMD EPYC).", "HSE06 single point with band energies (20 atoms, 24 k-points, bands at 2 k-points): 29 s on 32 vCPUs (AMD EPYC).", "HSE06 single point, 5 runs (40 atoms, cell with vacuum): from 37 s (2 k-points) to 61 s (4 k-points) on 16 vCPUs (AMD EPYC), summing to 3.7 min.", "Together these used 8.7 vCPU-hours.", "These runs were for 5 cuts of its faces together."]}}